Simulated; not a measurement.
{"formula": "Ti3Rh4Cu", "space_group": "P4/mmm", "property": "relaxed structure and formation energy", "method": {"name": "r²SCAN", "program": "dft", "known_error": "On alloys and other crystals with few anions or none in our tests, it missed measured formation enthalpies by 0.05 eV per atom and volumes by 1.5% on average. Its competing phases and elements may have used any of our builds. Put on one zero, their energies agreed within 0.13 meV per atom in nine of ten, but about one magnetic run in fifty ended in another state."}, "notes": ["A learned potential took the relaxation's first steps, and DFT finished it. No distortion of lower symmetry was looked for, except any that an order of spins or orbitals brings, so the crystal may be unstable against one.", "The hull is built from a list of measured and predicted phases of these elements, in the same method. Most of those were relaxed by a learned potential and then loosely by DFT, which in a few left the potential's cell as it was.", "In our tests the cohesive energies of 22 transition metals missed by 0.4 eV per atom on average, and a compound carries its elements' errors in proportion.", "The states at the Fermi level are averaged over about 0.1 eV.", "A label such as Ti1 counts that element's sites, in the structure's order.", "The formation energy is relative to ω-Ti (lower in r²SCAN than its usual form), fcc Rh and fcc Cu."], "structure": {"cell": {"a": 4.321, "c": 6.054}, "sites": [["Ti", "1a", 0, 0, 0], ["Ti", "1b", 0, 0, 0.5], ["Ti", "1c", 0.5, 0.5, 0], ["Rh", "4i", 0, 0.5, 0.246], ["Cu", "1d", 0.5, 0.5, 0.5]], "relaxed_in": "r²SCAN", "before_relaxation": {"source": "a calculated one from the Alexandria database", "space_group": "P4/mmm", "cell": {"a": 4.31, "c": 6.254}, "sites": [["Ti", "1a", 0, 0, 0], ["Ti", "1b", 0, 0, 0.5], ["Ti", "1c", 0.5, 0.5, 0], ["Rh", "4i", 0, 0.5, 0.2444], ["Cu", "1d", 0.5, 0.5, 0.5]]}}, "values": {"formation_energy_eV_per_atom": -0.724, "energy_above_hull_meV_per_atom": 28, "cohesive_energy_eV_per_atom": 5.69, "band_gap_eV": 0.0, "states_at_fermi_level_per_eV_per_atom": 0.65, "unenhanced_sommerfeld_coefficient_mJ_per_K2_per_mol_of_atoms": 1.54, "density_g_per_cm3": 9.09, "volume_Å3_per_atom": 14.13, "magnetic_order": "none", "dimensions_of_bonding": 3, "is_polar": false, "nearest_neighbours_Å": {"Ti–Rh": 2.62, "Rh–Cu": 2.65}, "neighbours": {"Ti1": "8 Rh at 2.62 Å and 6 Ti (2 at 3.03 and 4 at 3.06 Å)", "Ti2": "8 Rh at 2.65 Å, 2 Ti at 3.03 Å and 4 Cu at 3.06 Å", "Ti3": "8 Rh at 2.62 Å, 2 Cu at 3.03 Å and 4 Ti at 3.06 Å", "Rh": "6 Ti (4 at 2.62 and 2 at 2.65 Å), 2 Cu at 2.65 Å and 6 Rh (1 at 2.98, 4 at 3.06 and 1 at 3.07 Å)", "Cu": "8 Rh at 2.65 Å and 6 Ti (2 at 3.03 and 4 at 3.06 Å)"}, "lowest_mixture_of_other_formulas": [{"formula": "Ti9Rh11", "space_group": "I4/m", "share_of_atoms": 0.5, "formation_energy_eV_per_atom": -0.842, "structure_is_from": "our own calculations"}, {"formula": "Ti2Rh3Cu", "space_group": "P-3m1", "share_of_atoms": 0.45, "formation_energy_eV_per_atom": -0.725, "structure_is_from": "Alexandria"}, {"formula": "Cu", "share_of_atoms": 0.05}], "energy_above_that_mixture_meV_per_atom": 23}, "notes_on_the_results": {"notes": ["The crystal lies 28 meV per atom above another structure of this formula, one built by analogy with a form of Ti₃Co₄Cu, in space group R-3m. That structure has a formation energy of −0.753 eV per atom and 14.2 Å³ per atom, and is listed with 8 atoms in its primitive cell. On its own mesh of k-points, that structure's gap is zero in r²SCAN.", "No lower state came from starting with parallel or opposed spins."]}, "run_times": {"relaxation_and_ground_state": ["The learned potential PET-MAD, first guess at the structure, which DFT may not use (8 atoms): 12 s on 4 vCPUs (Intel Xeon).", "r²SCAN single point, 11 runs: from 5 s (8 atoms, 256 k-points, light settings) to 30 s (16 atoms, 128 k-points, spin-polarised, light settings) on 4 vCPUs (AMD EPYC), summing to 2.6 min.", "r²SCAN relaxation (8 atoms, 360 k-points, 5 steps): 13 s on 4 vCPUs (AMD EPYC).", "r²SCAN relaxation (8 atoms, 768 k-points, 6 steps): 10 s on 16 vCPUs (AMD EPYC).", "r²SCAN single point with band energies (8 atoms, 392 k-points, bands at 193 k-points): 15 s on 4 vCPUs (AMD EPYC).", "Together these used 16 vCPU-minutes."]}}